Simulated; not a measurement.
{"formula": "Tl3PS4", "space_group": "Pnma", "property": "relaxed structure and ground state", "method": {"name": "RPBE", "program": "dft", "in_general": "The crystal is relaxed with density functional theory in a plane-wave PAW code, using RPBE, a GGA functional, with spin. DFT starts from a learned potential's guess (PET-MAD or PET-OMat) where that lies near the starting structure, and from the starting structure too where the guess goes far. A few collinear magnetic orders are tried wherever a moment survives, and the relaxation keeps the starting symmetry unless such an order lowers it. All this is at 0 K, for perfectly ordered crystals, without zero-point energy, spin–orbit coupling, a Hubbard U or long-range dispersion forces.", "caveats": ["Spin–orbit coupling, which is left out, may narrow this gap. In our tests on 202 insulators with thallium, pooled over methods from PBE and r²SCAN to hybrids and G₀W₀, it took 0.15 eV off the gap in the median, and up to 1.0."]}, "values": {"volume_Å3_per_atom": 36.65, "density_g_per_cm3": 4.37, "formation_energy_eV_per_atom": -0.449, "band_gap_eV": 2.46, "least_direct_gap_eV": 2.46, "magnetic_order": "none"}, "structure": {"cell": {"a": 9.57, "b": 12.716, "c": 9.637}, "sites": [["Tl", "4c", 0.048, 0.25, 0.1283], ["Tl", "8d", 0.0874, 0.5818, 0.2975], ["P", "4c", 0.1972, 0.25, 0.5331], ["S", "4c", -0.0043, 0.25, 0.4566], ["S", "4c", 0.1783, 0.25, 0.7509], ["S", "8d", 0.1953, 0.6165, 0.9732]], "relaxed_in": "RPBE", "starting_structure": "a measured one from the Crystallography Open Database", "before_relaxation": {"space_group": "Pnma", "cell": {"a": 8.733, "b": 10.849, "c": 8.959}, "sites": [["Tl", "4c", 0.1219, 0.25, 0.1115], ["Tl", "8d", 0.0551, 0.5488, 0.3029], ["P", "4c", 0.224, 0.25, 0.527], ["S", "4c", 0.011, 0.25, 0.438], ["S", "4c", 0.202, 0.25, 0.755], ["S", "8d", 0.16, 0.5964, 0.965]]}}, "measured": ["Measured at an unlisted temperature: a = 8.733 Å, b = 10.849 Å and c = 8.959 Å (Bulletin de la Societe Chimique de France, page 429, 1981; COD 1530880). The relaxed volume is 38.2% larger. In the measured cell, the relaxed fractional coordinates put the farthest atom 0.66 Å from its measured place. One P atom's 4 nearest S in the measured crystal lie at a mean of 2.03 Å, and in the relaxed one the same atoms lie at a mean of 2.08 Å. Either the calculation or the measurement may be at fault, since published coordinates are often much less sure than the cell."], "notes_on_the_results": {"notes": ["Relaxed Tl₃PS₄: space group Pnma, 32 atoms in the primitive cell, 36.65 Å³ per atom, 4.37 g/cm³", "Neighbours: Tl1 has 3 S (2 at 3.04 and 1 at 3.20 Å) [TlS₃, with angles of 68 and 101°]. Tl2 has 5 S at 3.13 to 3.68 Å [1 more S at 4.38 Å]. P has 4 S (1 at 2.06, 2 at 2.07 and 1 at 2.11 Å). S1 has 1 P at 2.06 Å and 3 Tl (1 at 3.20 and 2 at 3.29 Å). S2 has 1 P at 2.11 Å and 4 Tl (2 at 3.13 and 2 at 3.36 Å). S3 has 1 P at 2.07 Å and 3 Tl (1 at 3.04, 1 at 3.32 and 1 at 3.68 Å). The shortest Tl–P distance is 3.70 Å.", "The strongest bonds, judged by their lengths, form layers, and the shortest contact between those is Tl–S at 3.68 Å.", "DFT ends in this structure from a learned potential's guess, which lay near the starting structure.", "Formation energy: −0.449 eV per atom, from hcp Tl (space group P6_3/mmc), black P (space group Cmce; measured enthalpies usually start from red P or else from white P, which lies higher) and orthorhombic S₈ (space group Fddd).", "Magnetism: no moments survive from a start with parallel spins.", "Band gap (RPBE): 2.46 eV, direct, at Γ. Spin–orbit coupling, which is left out, may narrow this gap. In our tests on 202 insulators with thallium, pooled over methods from PBE and r²SCAN to hybrids and G₀W₀, it took 0.15 eV off the gap in the median, and up to 1.0."]}, "run_times": {"this_calculation": ["The learned potential PET-MAD, first guess at the structure, which DFT may not use (32 atoms): 10 s on 4 vCPUs (Intel Xeon).", "RPBE single point (32 atoms, 3×3×3 k-mesh, spin-polarised): 10 s on 16 vCPUs (AMD EPYC).", "RPBE relaxation, 3 runs (32 atoms): from 7 s (8 k-points, 2 steps) to 86 s (3×3×3 k-mesh, 11 steps) on 16 vCPUs, summing to 1.7 min.", "RPBE single point with band energies (32 atoms, 8 k-points, bands at 46 k-points): 47 s on 16 vCPUs (Intel Xeon).", "RPBE single point with band energies (32 atoms, 8 k-points, bands at 4 k-points): 18 s on 4 vCPUs (AMD EPYC).", "Together these used 45 vCPU-minutes."]}}